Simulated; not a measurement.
{"formula": "C13H13BrO3S", "space_group": "P-1", "property": "spin–orbit splittings at the band edges", "method": {"name": "r²SCAN with spin–orbit coupling", "program": "dft", "known_error": "In our tests on 11 semiconductors with no atom heavier than tellurium, r²SCAN's split-off energies were typically 5% under the measured ones (in Carrier and Wei, arXiv:cond-mat/0403409), while its gaps are usually too narrow, and its spin splittings have had only one test against measurement (Sakano et al., arXiv:1205.3005)."}, "notes": ["The bands, and so the gap, were made self-consistent with spin–orbit coupling, with no atom moved.", "The crystal has an inversion, which with time reversal keeps every level twofold, so no band's spins are split.", "Coordinates of k are in the reciprocal axes of the conventional cell.", "The remaining notes are on the crystal's structure and ground state.", "In a crystal of molecules, the gap in r²SCAN+rVV10 was typically 35 to 45% narrower than by G₀W₀ in our tests."], "values": {"r²SCAN_gap_without_the_coupling_eV": 3.52, "r²SCAN_gap_with_the_coupling_eV": 3.52, "valence_top_at": "near k = (−0.42, 0.63, 0.12)", "conduction_bottom_at": "zone-boundary point k = (0, 0.5, 0)", "valence_spin_splitting_meV": 0, "valence_spin_splitting_coefficient_α_eV_Å": 0, "conduction_spin_splitting_meV": 0, "conduction_spin_splitting_coefficient_α_eV_Å": 0}, "structure": {"cell": {"a": 7.313, "b": 9.872, "c": 9.888, "alpha": 98.41, "beta": 101.9, "gamma": 109.57}, "sites": [["C", "2i", 0.0591, 0.155, 0.1399], ["C", "2i", 0.0807, 0.6163, 0.8264], ["C", "2i", 0.086, 0.6228, 0.1846], ["C", "2i", 0.0968, 0.4738, 0.8126], ["C", "2i", 0.1147, 0.4073, 0.1619], ["C", "2i", 0.1132, 0.2511, 0.5394], ["C", "2i", 0.1356, 0.8695, 0.8471], ["C", "2i", 0.1586, 0.7829, 0.1927], ["C", "2i", 0.1889, 0.2964, 0.1438], ["C", "2i", 0.2108, 0.7586, 0.8307], ["C", "2i", 0.2953, 0.3896, 0.6211], ["C", "2i", 0.3033, 0.521, 0.5561], ["C", "2i", 0.3115, 0.8768, 0.3303], ["H", "2i", 0.0267, 0.7298, 0.4655], ["H", "2i", 0.0292, 0.8166, 0.178], ["H", "2i", 0.1101, 0.0642, 0.1279], ["H", "2i", 0.1078, 0.1575, 0.5873], ["H", "2i", 0.1206, 0.2219, 0.4302], ["H", "2i", 0.1748, 0.5519, 0.563], ["H", "2i", 0.2286, 0.8096, 0.1069], ["H", "2i", 0.2958, 0.4923, 0.4436], ["H", "2i", 0.3396, 0.3189, 0.1322], ["H", "2i", 0.3626, 0.7808, 0.8217], ["H", "2i", 0.4331, 0.3675, 0.6253], ["H", "2i", 0.4415, 0.6175, 0.6085], ["H", "2i", 0.4515, 0.0775, 0.4369], ["O", "2i", 0.2167, 0.5536, 0.1691], ["O", "2i", 0.348, 0.0179, 0.3431], ["O", "2i", 0.392, 0.8248, 0.4195], ["S", "2i", 0.3115, 0.4336, 0.8122], ["Br", "2i", 0.3009, 0.0668, 0.8515]], "relaxed_in": "r²SCAN+rVV10", "starting_structure": "a measured one from the Crystallography Open Database"}, "ground_state": {"method": "r²SCAN+rVV10", "program": "dft", "energy_above_hull_meV_per_atom": 183, "magnetic_order": "none"}, "notes_on_the_results": {"notes": ["Without the coupling, neither edge is a threefold level that lies clear of the other bands, so no split-off energy is given."]}, "run_times": {"this_property": ["r²SCAN single point, 2 runs (62 atoms): 14 s (18 k-points) and 34 s (72 k-points) on 16 vCPUs (Intel Xeon).", "r²SCAN single point with band energies, 3 runs (62 atoms, 18 k-points): from 25 s (bands at 25 k-points) to 74 s (bands at 80 k-points) on 16 vCPUs (Intel Xeon), summing to 2.2 min.", "r²SCAN+SOC single point with band energies (62 atoms, 18 k-points, with a search for the band edges over many further k-points): 50 s on 16 vCPUs (Intel Xeon).", "Together these used 62 vCPU-minutes."]}}